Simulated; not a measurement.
{"formula": "SrMn3Ge2", "space_group": "P6_3/mmc", "property": "orbital make-up of the electronic states", "method": {"name": "r²SCAN, with Löwdin's projections of the states", "program": "our DFT code", "known_error": "In our tests on 61 crystals, our DFT code and VASP agreed within 0.05 eV on a centre and 1 point on a share nine times in ten, but another choice of orbitals often changes a share by 10 to 60% of itself, and typically moves a centre by 0.1 eV, or by 0.3 for an early metal's d and 0.7 for a metal's p."}, "notes": ["Our DFT code projects the states on free atoms' orbitals, made orthogonal by Löwdin's method, and our own script averages over energy, so counts and shares are approximate.", "A shell's centre is the mean energy of the middle 80% of its filled states, over all its element's atoms, and its marks are the means around their 10% and 90% points. Its count includes its share of the bonds, so a formally empty shell has one too.", "Energies are from the Fermi level, and states are counted down to −12 eV, or −17 for Ge 4s and Ge 4p. A shell may have gaps between its marks, so its centre is a mean and needn't be a level. Weight in a distant band can pull a mark far out, and the centre too.", "Densities of states are of both spins, and are converged to about 5%, except beside narrow peaks and in dips. Those at the Fermi level are averaged over about 0.1 eV, so beside a steep edge they take in its tail.", "The rest of the states lies in shells that aren't named, such as most elements' outer s, or in no orbital, as between the atoms. Most metals' empty p shells aren't projected on, so their neighbours' counts and shares take in part of that weight.", "The empty d shell of Sr is projected on for the shares, and not for the counts.", "The d shell of Sr is wide enough to take in part of the neighbours' states, so its weight at the Fermi level can be too high.", "The remaining notes are on the crystal's structure and ground state.", "r²SCAN can give a metal moments that are too large, or that the real one lacks, and can choose the wrong order.", "r²SCAN's large moments on Mn made several metals' volumes over 5% too large in our tests."], "values": {"filled_shells": {"Mn 3d": {"electrons_per_atom": 5.6, "centre_eV": -3.38, "lower_mark_eV": -4.6, "upper_mark_eV": -1.3}, "Ge 4s": {"electrons_per_atom": 1.6, "centre_eV": -8.77, "lower_mark_eV": -9.9, "upper_mark_eV": -4.3}, "Ge 4p": {"electrons_per_atom": 3.8, "centre_eV": -2.67, "lower_mark_eV": -5.0, "upper_mark_eV": -0.8}}, "states_at_the_fermi_level_per_eV_per_atom": 0.34, "mean_states_per_eV_per_atom_in_ranges_from_the_fermi_level": {"−1.5 to 0 eV": 0.54, "−0.3 to 0 eV": 0.36, "0 to 0.3 eV": 0.52, "0 to 1.5 eV": 0.78}, "shares_at_the_fermi_level_percent": {"Mn 3d": 50, "Ge 4p": 23, "Sr 4d": 14, "Ge 4s": 1, "the rest": 12}, "states_at_the_fermi_level_per_eV_per_atom_of_its_element": {"Sr 4d": 0.28, "Mn 3d": 0.34, "Ge 4s": 0.011, "Ge 4p": 0.23}}, "structure": {"cell": {"a": 4.308, "c": 14.939}, "sites": [["Sr", "2b", 0, 0, 0.25], ["Mn", "2a", 0, 0, 0], ["Mn", "4f", "1/3", "2/3", 0.0695], ["Ge", "4f", "1/3", "2/3", 0.6085]], "relaxed_in": "r²SCAN", "starting_structure": "a calculated one from the Alexandria database"}, "ground_state": {"method": "r²SCAN", "program": "our DFT code", "energy_above_hull_meV_per_atom": 58, "magnetic_order": "ferrimagnetic"}, "notes_on_the_results": {"notes": ["Within 1.5 eV of the Fermi level the density of states, per eV and atom and averaged over about 0.1 eV, is highest (1.48) at the upper end of that range. Within 1.5 eV of the Fermi level it is lowest (0.31) at −0.05 eV."]}, "run_times": {"this_property": ["Our DFT code, r²SCAN single point with density of states, 2 runs (12 atoms, 300 k-points, 1,620-point k-mesh for the density of states, spin-polarised): 39 to 75 s each on 16 vCPUs.", "Of these, the runs added for the analysis of the shells (methods run: r²SCAN) used 10 vCPU-minutes.", "Of these, the runs added for the analysis of the Fermi level (methods run: r²SCAN) used 20 vCPU-minutes.", "A calculation may also rest on runs that weren't added for it."]}}